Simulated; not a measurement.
{"formula": "Sr3Pt2Sn4", "space_group": "C2/m", "property": "plasma frequency and Fermi velocity", "method": {"name": "r²SCAN", "program": "The DFT code and BoltzTraP2 26.3.1", "known_error": "In our tests on 28 metals, its plasma frequencies missed the measured ones by 13% in the median and were mostly too high, most of all in the magnets Fe and FeSn, at 1.7 and 2.6 times the measured."}, "notes": ["BoltzTraP2 interpolated the bands from 684 irreducible k-points. The sums over the Fermi surface are at 300 K, without spin–orbit coupling. The plasma frequency is Drude's, unscreened. All electrons are taken to have one mean free path λ, which isn't calculated. Correlations that make electrons heavier are left out."], "values": {"plasma_frequency_eV": 2.75, "rms_fermi_velocity_1e5_m_per_s": 4.21, "resistivity_times_mean_free_path_1e-16_ohm_m2": 29.7, "lowest_plasma_frequency_eV": 2.3, "highest_plasma_frequency_eV": 3.18, "resistivity_times_mean_free_path_along_best_axis_1e-16_ohm_m2": 23.8, "resistivity_times_mean_free_path_along_worst_axis_1e-16_ohm_m2": 41.9}, "structure": {"cell": {"a": 11.601, "b": 4.797, "c": 9.38, "beta": 106.52}, "sites": [["Sr", "2a", 0, 0, 0], ["Sr", "4i", 0.3839, 0, 0.3109], ["Pt", "4i", 0.3299, 0, 0.668], ["Sn", "4i", 0.1233, 0, 0.4245], ["Sn", "4i", 0.2831, 0, 0.9257]], "relaxed_in": "r²SCAN", "starting_structure": "a calculated one from the Alexandria database"}, "ground_state": {"method": "r²SCAN", "program": "dft", "energy_above_hull_meV_per_atom": 25, "magnetic_order": "none"}, "notes_on_the_results": {"notes": ["The plasma frequency is 3.18 eV along b, 2.68 at 12° from c and 2.30 at 12° from the normal to the bc plane, with a root mean square of 2.75. On their own k-mesh, these sums have 0.45 states per eV and atom at the Fermi level.", "The resistivity times λ is 23.8 × 10⁻¹⁶ Ω m² along b, 28.5 at 2° from c and 41.9 at 2° from the normal to the bc plane, with a harmonic mean of 29.7."]}, "run_times": {"this_property": ["r²SCAN single point with band energies, 5 runs (9 atoms, 192 k-points): from 6 s (bands at 94 k-points) to 23 s (bands at 684 k-points) on 16 vCPUs (AMD EPYC), summing to 80 s.", "BoltzTraP2, band interpolation and Boltzmann transport, 3 runs (9 atoms, 5 bands): from 2 s (94 irreducible k-points) to 3 s (684 irreducible k-points) on 4 vCPUs (Intel Xeon), summing to 8 s.", "Together these used 22 vCPU-minutes."]}}